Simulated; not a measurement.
{"formula": "BaSrBiF2", "space_group": "I4mm", "property": "optical response and colour of a metal", "method": {"name": "r²SCAN+rVV10", "program": "dft", "known_error": "In our tests on 21 metals, its reflectance near 633 nm missed the measured one by 4 percentage points in the median, but by 19 to 28 in copper, TiN and AuAl₂, and in an earlier test by 38 in VN."}, "notes": ["The spectrum is that of independent particles, without local fields or spin–orbit coupling. The free electrons' damping isn't calculated, but taken as 0.1 eV. The transitions between bands are smeared by 0.1 eV, and their lifetimes, which would smooth peaks and dips, are left out.", "The lowest plasmon is taken as the first energy at which ε₁ rises through zero with an ε₂ under 2, or under 5 if that zero is sharp. The strongest peak of energy loss can lie far higher."], "structure": {"cell": {"a": 4.145, "c": 14.808}, "sites": [["Ba", "2a", 0, 0, 0], ["Sr", "2a", 0, 0, 0.3009], ["Bi", "2a", 0, 0, 0.6554], ["F", "4b", 0, 0.5, 0.3918]], "relaxed_in": "r²SCAN+rVV10", "starting_structure": "a calculated one from the Alexandria database"}, "values": {"unscreened_plasma_energy_of_free_electrons_eV": 4.07, "least_unscreened_plasma_energy_over_polarisations_eV": 0.04, "polarisation_of_plasmon_and_onset": "across c", "lowest_plasmon_eV": 2.37, "interband_onset_eV": 3.5, "width_of_clear_window_above_plasmon_eV": 1.13, "reflectance_percent": {"450 nm": 9, "550 nm": 43, "633 nm": 60, "650 nm": 61}, "permittivity_at_633_nm": {"ε1": 0.62, "ε2": 0.39}, "dip_in_reflectance": {"wavelength_nm": 480, "reflectance_percent": 7}, "interband_ε2": {"0.5 eV": 0.04, "0.75 eV": 0.01, "1 eV": 0.01, "1.25 eV": 0.1, "1.5 eV": 0.14, "2 eV": 0.18, "3 eV": 0.28, "5 eV": 7.6}, "colour_CIELAB": {"L*": 69, "a*": 13, "b*": 57, "C*": 59}, "sunlight_absorbed_by_an_opaque_piece_percent": 48, "daylight_through_a_10_nm_film_percent": 86, "width_of_hyperbolic_range_eV": 1.99, "absorption_of_a_small_sphere_in_water_um2_per_um3": {"400 to 700 nm": 22, "700 to 1350 nm": 18}, "mean_interband_ε2_from_800_to_2500_nm": 0.05}, "ground_state": {"method": "r²SCAN+rVV10", "program": "dft", "energy_above_hull_meV_per_atom": 40, "magnetic_order": "none"}, "notes_on_the_results": {"notes": ["A reflectance is a flat surface's at normal incidence, and the colour is that of its mirror reflection in daylight. They and ε are means over polarisations. The film is free-standing, and the sunlight is AM1.5G. The sphere is far smaller than the wavelength, and a value for a range is a mean over photon energy. The dip is the lowest clear local minimum from 390 to 750 nm, and its place is only rough.", "The crystal is so anisotropic that the film is calculated from the whole tensor of ε, and not from its mean. The film's value is the daylight that passes through flat grains which are much wider than the wavelength, averaged over all their orientations, for unpolarised light that falls face on. A single crystal 10 nm thick would pass 75 to 95%, depending on its orientation. A film whose grains are far smaller than its thickness would pass 85%, by Bruggeman's effective medium. We haven't tested either model of the grains against a measured film, and grains of a size between them can give a value outside both.", "The free electrons' plasma energy is 4.07 eV (5.0 across c and 0.0 along c). The plasmon is given for light polarised across c, where the crystal conducts best. With the transitions between bands, the lowest plasmon lies at 2.37 eV, where that polarisation's ε₁ rises through zero and ε₂, with the free electrons' part, is 0.29. By axis, the lowest plasmons are: 2.37 eV across c and 7.17 eV along c.", "Up to 8 eV, the mean ε₂ of the transitions between bands has local peaks of 8.4 at 4.0 eV and 8.6 at 4.9 eV. For light polarised across c, the ε₂ of the transitions between bands first reaches 1 at 3.50 eV. It stays under 1 from the plasmon up to 3.50 eV, which is a clear window of 1.13 eV.", "At 633 nm, by axis, ε is −2.2 + 0.54i across c and 6.3 + 0.09i along c. Depending on the polarisation, it reflects 80% across c and 18% along c, a contrast of 62 points.", "Between 0.5 and 5 eV, a small sphere of it in water absorbs with its most prominent peak at 1.79 eV, where its cross-section for each volume is 202 μm² per μm³ and ε is −3.5 + 0.63i for the polarisation that absorbs most. The sphere's plasmon needs ε₁ near −3.5 and a small ε₂.", "From 0.3 eV, the lowest energy that is looked at, to 2.29 eV the crystal is hyperbolic: ε₁ is negative for one polarisation and positive for another, and in both larger in size than ε₂. The loss matters least at 1.12 eV, where ε is −16 + 1.8i across c and 5.6 + 0.00i along c. Its upper end is set by the negative ε₁, and just beyond it ε is −0.34 + 0.34i across c."]}, "run_times": {"this_property": ["r²SCAN+rVV10 single point with independent-particle optics (5 atoms, 512 k-points, 71 bands, k·p interpolation between the k-points): 42 s on 4 vCPUs (Intel Xeon)."]}}